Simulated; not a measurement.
{"formula": "Mg2CoSi2", "space_group": "C2/m", "property": "Bader charges", "method": {"name": "r²SCAN, with Bader's analysis of the density", "program": "our DFT code", "known_error": "In our tests on over 100 crystals, our DFT code's and VASP's mean charges of an element differed by 0.01 e in the median, and by about 0.3 e at most, in perchlorates, where our DFT code's match a calculation with all the electrons."}, "notes": ["Sites are numbered by element in the order of the structure's list, and are given only where an element's atoms differ by 0.05 e or more.", "A Bader charge is not an oxidation state: in a salt it's usually smaller, and in an alloy it also counts how the atoms share the space.", "Our own script averages the atoms' charges, and gives any maximum of the density on a bond between two like atoms of a non-metal or metalloid to those atoms.", "Electrons between the atoms, as in an electride, count as an atom's unless the density has a maximum there.", "The remaining notes are on the crystal's structure and ground state.", "r²SCAN puts the magnetic metals Cr, Fe and Co too low in energy beside many of their compounds, so one that has been made can seem unstable, most of all where that element is among its competing phases."], "structure": {"cell": {"a": 9.628, "b": 3.959, "c": 9.311, "beta": 118.92}, "sites": [["Mg", "4i", 0.0027, 0, 0.1734], ["Mg", "4i", 0.1931, 0, 0.6048], ["Co", "4i", 0.2728, 0, 0.1269], ["Si", "4i", 0.355, 0, 0.9388], ["Si", "4i", 0.4973, 0, 0.6262]], "relaxed_in": "r²SCAN", "starting_structure": "a calculated one from the Alexandria database"}, "values": {"mean_charges_e": {"Mg": 1.6, "Co": -1.04, "Si": -1.08}, "charges_of_unlike_sites_e": {"Si1": -0.52, "Si2": -1.64}, "mean_basin_volumes_Å3": {"Mg": 6.1, "Co": 17.3, "Si": 24.1}}, "ground_state": {"method": "r²SCAN", "program": "our DFT code", "energy_above_hull_meV_per_atom": 75, "magnetic_order": "none"}, "run_times": {"this_property": ["Our DFT code, r²SCAN single point with Bader charges (10 atoms, 675 k-points): 12 s on 16 vCPUs (AMD EPYC)."]}}